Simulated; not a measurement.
{"material": "amorphous Ge₂₁Sb₆Se₇₃", "nominal_atomic_percent": {"Ge": 21.0, "Sb": 6.0, "Se": 73.0}, "how_its_cells_were_made": "A learned potential (a NEP) cooled 6 melts of about 100 atoms (starting temperature 1200 K) at 0.7 K/ps, under 0.3 GPa, and another, PET-MAD, annealed them. VASP, in r²SCAN+rVV10 without spin, then relaxed each glass's atoms and volume at 0 K. The melts were cooled under a load, which was chosen to bring six trial glasses near their measured densities. So fast a quench leaves more disorder than a real glass has, and the composition may really crystallise or unmix.", "cell": "Number 6 of 6. One cell's values scatter about the glass's.", "atoms_in_the_cell": {"Ge": 21, "Sb": 6, "Se": 73}, "structure": {"method": "A learned potential's quench, last relaxed in r²SCAN+rVV10 by our DFT code.", "cubic_cell_side_angstrom": 14.528, "positions_angstrom": {"Ge": [[12.04, 3.0, 13.79], [12.36, 10.43, 14.17], [12.77, 3.92, 10.42], [11.68, 11.45, 11.46], [1.38, 10.75, 14.09], [11.44, 14.15, 4.77], [10.37, 6.64, 6.11], [3.38, 13.28, 13.03], [11.84, 7.13, 3.54], [5.75, 1.91, 4.7], [8.55, 6.62, 9.18], [10.1, 5.52, 12.3], [9.8, 7.95, 0.65], [4.91, 7.35, 2.86], [4.79, 0.14, 10.28], [2.35, 9.93, 7.17], [10.01, 12.56, 9.17], [3.48, 5.03, 0.43], [7.81, 0.25, 11.18], [14.36, 3.02, 7.95], [14.18, 0.25, 6.08]], "Sb": [[3.87, 4.58, 5.15], [6.44, 14.04, 7.24], [1.33, 6.32, 7.66], [1.24, 10.84, 3.72], [8.7, 13.91, 2.28], [5.18, 7.61, 7.69]], "Se": [[4.18, 9.82, 8.65], [9.03, 7.54, 12.95], [11.83, 6.88, 1.17], [10.26, 10.29, 0.76], [3.84, 8.15, 13.06], [13.58, 9.94, 4.8], [0.94, 8.0, 9.69], [12.54, 9.33, 12.06], [5.51, 13.47, 14.12], [10.97, 12.75, 2.93], [5.65, 14.08, 4.77], [6.32, 12.93, 10.96], [2.34, 2.94, 0.31], [5.7, 10.96, 2.27], [3.51, 11.35, 11.62], [2.89, 0.6, 11.63], [1.76, 0.1, 3.01], [1.66, 13.07, 0.09], [8.88, 13.13, 14.3], [11.81, 7.18, 7.92], [8.98, 4.62, 10.42], [7.04, 11.48, 7.39], [0.76, 3.8, 5.98], [4.03, 2.69, 3.3], [12.74, 1.61, 4.76], [4.01, 13.97, 8.18], [9.09, 2.41, 5.81], [10.19, 1.8, 2.05], [1.88, 0.6, 5.31], [6.23, 7.52, 0.85], [9.4, 0.09, 5.94], [12.87, 12.78, 6.13], [2.53, 6.21, 13.1], [6.0, 5.96, 4.41], [8.16, 7.5, 2.3], [6.31, 1.97, 10.43], [1.22, 10.71, 11.74], [8.88, 0.73, 13.29], [14.23, 9.71, 0.88], [0.61, 4.08, 9.97], [10.19, 8.35, 9.12], [0.17, 0.72, 8.34], [2.5, 7.96, 5.83], [3.66, 5.61, 8.56], [0.28, 9.79, 8.34], [5.32, 2.33, 13.97], [2.8, 6.32, 2.37], [11.27, 5.07, 4.58], [12.33, 5.97, 11.53], [13.8, 4.62, 14.04], [3.27, 9.53, 0.35], [5.09, 0.62, 1.17], [5.31, 3.06, 6.72], [10.22, 8.52, 4.6], [9.37, 11.61, 7.06], [12.03, 3.5, 8.21], [6.56, 7.63, 9.95], [0.39, 3.74, 1.39], [9.39, 0.3, 9.39], [0.03, 13.05, 2.98], [7.84, 2.77, 3.85], [12.41, 12.67, 13.38], [12.12, 2.01, 11.64], [12.14, 1.25, 0.86], [14.01, 7.65, 4.35], [12.37, 12.29, 9.39], [8.32, 5.82, 6.95], [7.92, 11.28, 2.91], [9.31, 11.34, 11.09], [5.81, 4.46, 0.28], [9.89, 4.02, 14.1], [4.81, 9.53, 3.92], [2.31, 11.9, 5.87]]}}, "density": {"method": "The volume that VASP's r²SCAN+rVV10 gave after the learned potential's quench.", "known_error": "It was about 4% under the measured density in 32 chalcogenide glasses and films.", "g_per_cm3": 4.34}, "thermal_conductivity": {"method": "Calculated by the harmonic theory of Allen and Feldman, in r²SCAN+rVV10 without spin, by our plane-wave PAW DFT code. That relaxed the cell's atoms again at its volume, to 0.003 eV/Å, and found its force constants by perturbation theory, at 300 eV and Γ. They were interpolated to 4×4×4 wavevectors. The long-ranged forces of the Born charges are left out in this cell, where the filled and empty levels at that k-point, which may be a defect's, lie within 0.5 eV, and the levels there are smeared by 0.05 eV. A mode's diffusivity sums its couplings to the others by the heat flux, and we gave that sum's delta function a Gaussian's standard deviation of 0.38 meV, which is four spacings of the lower half of the modes. The modes have Bose–Einstein statistics, and the structure is frozen at every temperature. Anharmonicity, the long free paths of sound waves, any electrons' heat and a film's interfaces are left out.", "known_error": "It usually reads low, and it failed its check on changes. For about 35 chalcogenide glasses and films at room temperature, it gave a median of about 0.75 of the measured value, and 0.6 to 1.15 for eight in ten. Most bulk selenides read about 0.7, as did Ge₂Sb₂Te₅, the best-measured film, while one laboratory's films and two Te-rich glasses mostly read high. It followed the changes among bulk Ge–Ga–Se glasses, but among like tellurides it did worse than assuming none. Other temperatures are unchecked, and many such glasses soften or crystallise below 600 K.", "at_300_k_w_per_m_k": 0.137, "along_x_y_and_z_at_300_k_w_per_m_k": [0.147, 0.126, 0.139], "by_temperature_w_per_m_k": {"100 K": 0.123, "150 K": 0.131, "200 K": 0.134, "250 K": 0.136, "300 K": 0.137, "400 K": 0.138, "500 K": 0.139, "600 K": 0.139}}, "run_times": ["r²SCAN+rVV10 relaxation, perturbation theory and Allen–Feldman sums in our DFT code (100 atoms): 1,094 s on 16 vCPUs (AMD EPYC)."]}